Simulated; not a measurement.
{"formula": "BaLa2F8", "space_group": "C2/m", "property": "band gap under pressure", "method": {"name": "r²SCAN, from cells of slightly less and more volume with the shape and atoms relaxed, at 0 K", "program": "dft", "known_error": "In our tests of r²SCAN on nine mostly stiff crystals without moments, the gap's dE/d ln V was on average 1.0 eV from the measured one and its dE/dP 7 meV per GPa, though a soft crystal's error per GPa can be many times that."}, "notes": ["The remaining notes are on the crystal's structure and ground state.", "The gap of a halide in r²SCAN is typically 25 to 35% too narrow, by our tests."], "caution": "Some of these results are doubtful; see the notes after them.", "values": {"gap_slope_with_pressure_meV_per_GPa": null, "gap_slope_with_log_volume_eV": null, "least_direct_gap_slope_with_log_volume_eV": null, "hydrostatic_bulk_modulus_GPa": 57.7}, "structure": {"cell": {"a": 11.562, "b": 7.504, "c": 4.27, "beta": 104.25}, "sites": [["Ba", "2a", 0, 0, 0], ["La", "4i", 0.329, 0, 0.6072], ["F", "4i", 0.225, 0, 0.0341], ["F", "4i", 0.4462, 0, 0.2034], ["F", "8j", 0.1344, 0.1915, 0.4671]], "relaxed_in": "r²SCAN", "starting_structure": "a calculated one from the Alexandria database"}, "ground_state": {"method": "r²SCAN", "program": "dft", "energy_above_hull_meV_per_atom": 95, "band_gap_eV": 6.72, "magnetic_order": "none"}, "notes_on_the_results": {"notes": ["With 2% less and more volume (steps of 0.02 in ln V), and the shape and atoms relaxed, the pressure changes by +1.19 and −1.12 GPa, which is a bulk modulus of 57.7 GPa. Each 1% of volume changes a by 0.24%, b by 0.55% and c by 0.29%, and the angles too.", "The r²SCAN gap changes by +6 meV when squeezed and by −16 meV when stretched. Those make no single slope. The squeezed side alone gives a dE/d ln V of −0.31 eV and the stretched side −0.82, and neither counts as a result.", "The least direct gap changes by +6 meV when squeezed and by −16 meV when stretched. Those make no single slope. The squeezed side alone gives a dE/d ln V of −0.31 eV and the stretched side −0.82, and neither counts as a result.", "A small strain leads to a lower energy, so the structure may be unstable, and these results are for it with its symmetry kept.", "The remaining notes are on the crystal's structure and ground state.", "Another structure of this formula, one built by analogy with a form of BaY₂F₈, in space group C2/m too but with its atoms arranged differently, lies 56 meV per atom below the crystal."]}, "run_times": {"this_property": ["r²SCAN relaxation in a fixed cell, 9 runs (11 atoms, 200 k-points): from 6 s (2 steps) to 17 s (3 steps) on 16 vCPUs, summing to 2.0 min.", "r²SCAN single point with band energies, 3 runs (11 atoms, bands at 54 k-points): from 19 s (50 k-points) to 20 s (45 k-points) on 4 vCPUs (Intel Xeon), summing to 58 s.", "Together these used 36 vCPU-minutes."]}}